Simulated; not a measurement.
{"formula": "Na2CoMn2S6", "space_group": "C2/m", "property": "magnetic ground state among collinear orders", "method": {"name": "r²SCAN", "program": "dft", "known_error": "On metals of V to Ni other than oxides and halides in our tests, it told rightly whether a magnet has a net moment or is an antiferromagnet in 82 of 96, made strong magnets' net moments 14% too large on average, and gave moments to 13 of 22 that have no magnetic order. Its competing phases and elements may have used any of our builds. Put on one zero, their energies agreed within 0.13 meV per atom in nine of ten, but about one magnetic run in fifty ended in another state."}, "notes": ["The moments are spins alone, and a site's is that within a sphere whose radius is about 0.4 of its atom's shortest bond.", "A label such as S1 counts that element's sites, in the structure's order.", "The polarisation is averaged over about 0.1 eV.", "Without a U, r²SCAN can turn an insulating sulfide or selenide with moments into a metal, as r²SCAN did GaV₄S₈ in our tests, though most such metals had no gap in HSE06 either.", "r²SCAN can give a metal moments that are too large, or that the real one lacks, and can choose the wrong order."], "caution": "Some of these results are doubtful; see the notes after them.", "structure": {"cell": {"a": 6.007, "b": 10.26, "c": 6.978, "beta": 107.71}, "sites": [["Na", "4g", 0, 0.1709, 0], ["Co", "2c", 0, 0, 0.5], ["Mn", "4h", 0, 0.3321, 0.5], ["S", "4i", 0.2523, 0, 0.3111], ["S", "8j", 0.2233, 0.1605, 0.6935]], "relaxed_in": "r²SCAN", "starting_structure": "a calculated one from the Alexandria database"}, "values": {"magnetic_order": "ferromagnetic", "kind_of_order_is_decided_in_this_method": true, "net_moment_μB_per_formula_unit": 7.0, "magnetisation_T": 0.4, "site_moments_μB": {"Co": 0.08, "Mn": 3.42, "S1": -0.07, "S2": -0.06}, "spin_polarisation_at_fermi_level_percent": 100, "whole_band_gap_of_the_insulating_spin_eV": 1.45, "list_of_orders": [{"order": "parallel spins", "energy_meV_per_magnetic_atom": 0}, {"order": "spins opposed in none of the Mn–Mn pairs at 3.44 Å, none at 5.94 Å and half at 6.92 Å", "energy_meV_per_magnetic_atom": 5.6}, {"order": "spins opposed in 2/3 of the Mn–Mn pairs at 3.44 Å, half at 5.94 Å and 1/4 at 6.92 Å", "energy_meV_per_magnetic_atom": 11.7}, {"order": "spins opposed in 2/3 of the Mn–Mn pairs at 3.44 Å, all at 5.94 Å and half at 6.92 Å", "energy_meV_per_magnetic_atom": 14.0}, {"order": "spins opposed in all of the Mn–Mn pairs at 3.44 Å, none at 5.94 Å and half at 6.92 Å", "energy_meV_per_magnetic_atom": 71}]}, "ground_state": {"method": "r²SCAN", "program": "dft", "energy_above_hull_meV_per_atom": 38}, "notes_on_the_results": {"notes": ["By their coarse meshes of k-points, the list's energies can be several meV off.", "This is the lowest state found from 20 collinear starts. The list's distances and energies, per Mn, are from rougher runs with fewer k-points, on the structure relaxed from parallel spins. With the two compared states relaxed and with the full k-points, the best other state lies 5.6 meV per Mn higher. The list leaves out further states, from +15.6 up.", "The ground state's Fermi level lies about 0.4 eV above a gap of about 0.3 eV, with 1 electron between them for every 11 atoms. It is a half-metal, with its gap in the minority spin."]}}